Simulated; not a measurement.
{"series": "Ions by the loss of X from InBr2X, in the gas", "what_changes": "the ligand X", "about": "These values are gathered from the members' own records, and the series may have further members that aren't given here. A pair of members is compared in the methods that have both. The methods disagree on it if two put it in opposite orders, each by more than any stated margin, and it's otherwise too close to tell if one is within that margin. Signs are counted likewise. A percentage is null where the mean size is within the margin. Agreement between methods doesn't show that they're right.", "quantities": [{"quantity": "the threshold at 0 K of dissociative attachment, with the electron on what is lost, in eV", "methods_and_checks": ["A threshold is the least energy that an electron has to bring for the parts at rest, with no barrier or resonance calculated, and a negative one means that the step gives out energy. Single points in PySCF, in a triple-zeta basis with diffuse functions (quadruple zeta for CCSD(T)), on ωB97X-D3(BJ) structures, with a shared spin–orbit shift and, unless the value is vertical, zero-point energy. A member may never have been made. Each ion has the lowest form that any start reached. Other isomers weren't searched for, and may lie lower. Thresholds of attachment aren't checked against measurements."], "members": [{"member": "e⁻ + InHBr2 → InBr2 + H⁻ (X = H)", "ωB97M-V": 2.05, "PBE0-D3(BJ)": 2.05, "r²SCAN-D4": 1.98, "B2GP-PLYP-D3(BJ)": 2.14, "CCSD(T)": 2.08}, {"member": "e⁻ + InMeBr2 → InBr2 + CH3⁻ (X = Me)", "ωB97M-V": 2.58, "PBE0-D3(BJ)": 2.57, "r²SCAN-D4": 2.46, "B2GP-PLYP-D3(BJ)": 2.57, "CCSD(T)": 2.57}, {"member": "e⁻ + InFBr2 → InBr2 + F⁻ (X = F)", "ωB97M-V": 1.14, "PBE0-D3(BJ)": 1.06, "r²SCAN-D4": 1.11, "B2GP-PLYP-D3(BJ)": 1.03, "CCSD(T)": 1.18}, {"member": "e⁻ + InClBr2 → InBr2 + Cl⁻ (X = Cl)", "ωB97M-V": 0.08, "PBE0-D3(BJ)": 0.04, "r²SCAN-D4": 0.0, "B2GP-PLYP-D3(BJ)": 0.05, "CCSD(T)": 0.12}, {"member": "e⁻ + InBr3 → InBr2 + Br⁻ (X = Br)", "ωB97M-V": -0.13, "PBE0-D3(BJ)": -0.16, "r²SCAN-D4": -0.21, "B2GP-PLYP-D3(BJ)": -0.12, "CCSD(T)": -0.11}, {"member": "e⁻ + InBr2I → InBr2 + I⁻ (X = I)", "ωB97M-V": -0.4, "PBE0-D3(BJ)": -0.4, "r²SCAN-D4": -0.48, "B2GP-PLYP-D3(BJ)": -0.31, "CCSD(T)": -0.37}], "agreement": {"margin": 0.05, "all methods": {"on_each_member's_sign": {"agree": 5, "disagree": 0, "too_close_to_tell": 1}, "on_each_pair's_order": {"agree": 15, "disagree": 0}}, "PBE0-D3(BJ) against ωB97M-V": {"on_each_member's_sign": {"agree": 5, "disagree": 0, "too_close_to_tell": 1}, "on_each_pair's_order": {"agree": 15, "disagree": 0}, "mean_difference": -0.0267, "mean_absolute_difference_as_percent_of_the_mean_size": 2.5, "mean_absolute_difference_in_changes_between_members_as_percent_of_their_mean_size": 2.4}, "r²SCAN-D4 against ωB97M-V": {"on_each_member's_sign": {"agree": 5, "disagree": 0, "too_close_to_tell": 1}, "on_each_pair's_order": {"agree": 15, "disagree": 0}, "mean_difference": -0.0767, "mean_absolute_difference_as_percent_of_the_mean_size": 7.2, "mean_absolute_difference_in_changes_between_members_as_percent_of_their_mean_size": 2.1}, "B2GP-PLYP-D3(BJ) against ωB97M-V": {"on_each_member's_sign": {"agree": 5, "disagree": 0, "too_close_to_tell": 1}, "on_each_pair's_order": {"agree": 15, "disagree": 0}, "mean_difference": 0.00667, "mean_absolute_difference_as_percent_of_the_mean_size": 5.3, "mean_absolute_difference_in_changes_between_members_as_percent_of_their_mean_size": 6.1}, "CCSD(T) against ωB97M-V": {"on_each_member's_sign": {"agree": 6, "disagree": 0}, "on_each_pair's_order": {"agree": 15, "disagree": 0}, "mean_difference": 0.025, "mean_absolute_difference_as_percent_of_the_mean_size": 2.7, "mean_absolute_difference_in_changes_between_members_as_percent_of_their_mean_size": 1.4}}}, {"quantity": "the threshold at 0 K of dissociative ionisation, in eV", "methods_and_checks": ["A threshold is the least energy that an electron has to bring for the parts at rest, with no barrier or resonance calculated, and a negative one means that the step gives out energy. Single points in PySCF, in a triple-zeta basis with diffuse functions (quadruple zeta for CCSD(T)), on ωB97X-D3(BJ) structures, with a shared spin–orbit shift and, unless the value is vertical, zero-point energy. A member may never have been made. Each ion has the lowest form that any start reached. Other isomers weren't searched for, and may lie lower. The check that follows covers only the members that are marked as within it. On 16 measured thresholds of dissociative ionisation (of halomethanes, three hydrides and three carbonyls), ωB97M-V is off by a mean of 0.25 eV (2.1%), which passes the limit of 3% that was set beforehand, as do its trends."], "members": [{"member": "e⁻ + InHBr2 → InBr2⁺ + H + 2 e⁻ (X = H)", "ωB97M-V": 10.61, "PBE0-D3(BJ)": 10.47, "r²SCAN-D4": 10.58, "B2GP-PLYP-D3(BJ)": 10.45, "CCSD(T)": 10.61}, {"member": "e⁻ + InMeBr2 → InBr2⁺ + CH3 + 2 e⁻ (X = Me)", "ωB97M-V": 10.43, "PBE0-D3(BJ)": 10.33, "r²SCAN-D4": 10.25, "B2GP-PLYP-D3(BJ)": 10.33, "CCSD(T)": 10.43}, {"member": "e⁻ + InFBr2 → InBr2⁺ + F + 2 e⁻ (X = F)", "ωB97M-V": 12.27, "PBE0-D3(BJ)": 12.11, "r²SCAN-D4": 12.33, "B2GP-PLYP-D3(BJ)": 12.19, "CCSD(T)": 12.33}, {"member": "e⁻ + InClBr2 → InBr2⁺ + Cl + 2 e⁻ (X = Cl)", "ωB97M-V": 11.46, "PBE0-D3(BJ)": 11.39, "r²SCAN-D4": 11.5, "B2GP-PLYP-D3(BJ)": 11.36, "CCSD(T)": 11.45}, {"member": "e⁻ + InBr3 → InBr2⁺ + Br + 2 e⁻ (X = Br)", "ωB97M-V": 10.9, "PBE0-D3(BJ)": 10.94, "r²SCAN-D4": 11.05, "B2GP-PLYP-D3(BJ)": 10.92, "CCSD(T)": 10.96}, {"member": "e⁻ + InBr2I → InBr2⁺ + I + 2 e⁻ (X = I)", "ωB97M-V": 10.32, "PBE0-D3(BJ)": 10.4, "r²SCAN-D4": 10.45, "B2GP-PLYP-D3(BJ)": 10.41, "CCSD(T)": 10.38}], "agreement": {"margin": 0.05, "all methods": {"on_each_member's_sign": {"agree": 6, "disagree": 0}, "on_each_pair's_order": {"agree": 13, "disagree": 1, "too_close_to_tell": 1}}, "PBE0-D3(BJ) against ωB97M-V": {"on_each_member's_sign": {"agree": 6, "disagree": 0}, "on_each_pair's_order": {"agree": 14, "disagree": 1}, "mean_difference": -0.0583, "mean_absolute_difference_as_percent_of_the_mean_size": 0.9, "mean_absolute_difference_in_changes_between_members_as_percent_of_their_mean_size": 13.5}, "r²SCAN-D4 against ωB97M-V": {"on_each_member's_sign": {"agree": 6, "disagree": 0}, "on_each_pair's_order": {"agree": 14, "disagree": 1}, "mean_difference": 0.0283, "mean_absolute_difference_as_percent_of_the_mean_size": 0.9, "mean_absolute_difference_in_changes_between_members_as_percent_of_their_mean_size": 16.4}, "B2GP-PLYP-D3(BJ) against ωB97M-V": {"on_each_member's_sign": {"agree": 6, "disagree": 0}, "on_each_pair's_order": {"agree": 13, "disagree": 1, "too_close_to_tell": 1}, "mean_difference": -0.055, "mean_absolute_difference_as_percent_of_the_mean_size": 0.8, "mean_absolute_difference_in_changes_between_members_as_percent_of_their_mean_size": 12.4}, "CCSD(T) against ωB97M-V": {"on_each_member's_sign": {"agree": 6, "disagree": 0}, "on_each_pair's_order": {"agree": 14, "disagree": 0, "too_close_to_tell": 1}, "mean_difference": 0.0283, "mean_absolute_difference_as_percent_of_the_mean_size": 0.3, "mean_absolute_difference_in_changes_between_members_as_percent_of_their_mean_size": 4.5}}}, {"quantity": "the threshold at 0 K of dissociative attachment, with the electron on what remains, in eV", "methods_and_checks": ["A threshold is the least energy that an electron has to bring for the parts at rest, with no barrier or resonance calculated, and a negative one means that the step gives out energy. Single points in PySCF, in a triple-zeta basis with diffuse functions (quadruple zeta for CCSD(T)), on ωB97X-D3(BJ) structures, with a shared spin–orbit shift and, unless the value is vertical, zero-point energy. A member may never have been made. Each ion has the lowest form that any start reached. Other isomers weren't searched for, and may lie lower. Thresholds of attachment aren't checked against measurements."], "members": [{"member": "e⁻ + InHBr2 → InBr2⁻ + H (X = H)", "ωB97M-V": -0.49, "PBE0-D3(BJ)": -0.57, "r²SCAN-D4": -0.54, "B2GP-PLYP-D3(BJ)": -0.68, "CCSD(T)": -0.57}, {"member": "e⁻ + InMeBr2 → InBr2⁻ + CH3 (X = Me)", "ωB97M-V": -0.67, "PBE0-D3(BJ)": -0.71, "r²SCAN-D4": -0.87, "B2GP-PLYP-D3(BJ)": -0.8, "CCSD(T)": -0.75}, {"member": "e⁻ + InFBr2 → InBr2⁻ + F (X = F)", "ωB97M-V": 1.17, "PBE0-D3(BJ)": 1.07, "r²SCAN-D4": 1.21, "B2GP-PLYP-D3(BJ)": 1.06, "CCSD(T)": 1.15}, {"member": "e⁻ + InClBr2 → InBr2⁻ + Cl (X = Cl)", "ωB97M-V": 0.36, "PBE0-D3(BJ)": 0.35, "r²SCAN-D4": 0.38, "B2GP-PLYP-D3(BJ)": 0.23, "CCSD(T)": 0.28}, {"member": "e⁻ + InBr3 → InBr2⁻ + Br (X = Br)", "ωB97M-V": -0.2, "PBE0-D3(BJ)": -0.1, "r²SCAN-D4": -0.07, "B2GP-PLYP-D3(BJ)": -0.21, "CCSD(T)": -0.22}, {"member": "e⁻ + InBr2I → InBr2⁻ + I (X = I)", "ωB97M-V": -0.78, "PBE0-D3(BJ)": -0.64, "r²SCAN-D4": -0.67, "B2GP-PLYP-D3(BJ)": -0.72, "CCSD(T)": -0.8}], "agreement": {"margin": 0.05, "all methods": {"on_each_member's_sign": {"agree": 6, "disagree": 0}, "on_each_pair's_order": {"agree": 13, "disagree": 1, "too_close_to_tell": 1}}, "PBE0-D3(BJ) against ωB97M-V": {"on_each_member's_sign": {"agree": 6, "disagree": 0}, "on_each_pair's_order": {"agree": 14, "disagree": 1}, "mean_difference": 0.00167, "mean_absolute_difference_as_percent_of_the_mean_size": 12.8, "mean_absolute_difference_in_changes_between_members_as_percent_of_their_mean_size": 13.5}, "r²SCAN-D4 against ωB97M-V": {"on_each_member's_sign": {"agree": 6, "disagree": 0}, "on_each_pair's_order": {"agree": 14, "disagree": 1}, "mean_difference": 0.00833, "mean_absolute_difference_as_percent_of_the_mean_size": 15.0, "mean_absolute_difference_in_changes_between_members_as_percent_of_their_mean_size": 16.4}, "B2GP-PLYP-D3(BJ) against ωB97M-V": {"on_each_member's_sign": {"agree": 6, "disagree": 0}, "on_each_pair's_order": {"agree": 13, "disagree": 1, "too_close_to_tell": 1}, "mean_difference": -0.085, "mean_absolute_difference_as_percent_of_the_mean_size": 17.2, "mean_absolute_difference_in_changes_between_members_as_percent_of_their_mean_size": 12.4}, "CCSD(T) against ωB97M-V": {"on_each_member's_sign": {"agree": 6, "disagree": 0}, "on_each_pair's_order": {"agree": 14, "disagree": 0, "too_close_to_tell": 1}, "mean_difference": -0.05, "mean_absolute_difference_as_percent_of_the_mean_size": 8.2, "mean_absolute_difference_in_changes_between_members_as_percent_of_their_mean_size": 4.1}}}]}